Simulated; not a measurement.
{"formula": "Ag2SeF6", "space_group": "C2/m", "property": "refractive index and optical absorption", "method": {"name": "r²SCAN by independent particles, moved to HSE06's gap, without excitons, local fields, phonons or spin–orbit coupling", "program": "dft", "known_error": "In our tests on 54 crystals with direct gaps over 1.2 eV, it missed the refractive index measured below the gap by 3% on average, while Abbe numbers were about a quarter too high, and absorption near the edge was often only half the measured."}, "notes": ["The onsets share the error of HSE06's gap. In our tests on 80 compounds of Cu or Ag, HSE06 missed the measured gap by 0.35 eV on average, and was usually too narrow.", "Coordinates of k are in the reciprocal axes of the conventional cell.", "The remaining notes are on the crystal's structure and ground state.", "r²SCAN puts Cu's and Ag's filled d levels too high, so such a compound's gap is typically 1 to 2 eV too narrow, and can close."], "values": {"refractive_index_at_long_wavelengths": 1.82, "electronic_permittivity": 3.32, "refractive_index_at_589_nm": 1.87, "refractive_index_at_589_nm_by_polarisation": {"along b": 1.86, "at 13° from a": 1.86, "at 11° from c": 1.9}, "birefringence_at_long_wavelengths": 0.039, "birefringence_at_589_nm": 0.041, "abbe_number": 23, "onset_of_direct_absorption_at_1_per_μm_eV": 4.55, "onset_above_band_gap_eV": 0.63, "onset_of_direct_absorption_at_10_per_μm_eV": 4.71, "direct_absorption_at_589_nm_per_μm": 0, "efficiency_of_an_ideal_solar_cell_0.5_μm_thick_by_direct_absorption_percent": 0.0}, "structure": {"cell": {"a": 6.747, "b": 7.323, "c": 5.803, "beta": 113.77}, "sites": [["Ag", "4i", 0.3525, 0, 0.6293], ["Se", "2a", 0, 0, 0], ["F", "4i", 0.2938, 0, 0.0199], ["F", "8j", 0.0867, 0.1786, 0.2724]], "relaxed_in": "r²SCAN", "starting_structure": "a calculated one from the Alexandria database"}, "ground_state": {"method": "r²SCAN", "program": "dft", "energy_above_hull_meV_per_atom": 56, "magnetic_order": "none"}, "notes_on_the_results": {"notes": ["Every transition is moved up by 1.26 eV, which makes the least direct gap 4.55 eV, as in HSE06. The band gap in HSE06 is 3.91 eV, and without phonons nothing is absorbed between the two.", "The transition across r²SCAN's least direct gap, at the zone-boundary point k = (0, 0, 0.5), is allowed: its Kane energy 2|p|²/m is 1.08 eV, as a mean over polarisations.", "Some polarisation reaches 1 per μm at 4.55 eV, and at 4.72 eV all of them do, a spread of 0.17 eV. The first polarisation lies along c and the last along b, 90° apart.", "Up to 12 eV, the mean ε₂, smoothed, has peaks of 3.5 at 4.9 eV, 4.1 at 6.1 eV, 1.6 at 8.0 eV and 3.2 at 10.2 eV."]}, "run_times": {"this_property": ["HSE06 single point with band energies (9 atoms, 100 k-points, bands at 4 k-points): 22 s on 16 vCPUs (AMD EPYC).", "r²SCAN single point with independent-particle optics, 2 runs (9 atoms, 128 k-points): 13 s (1 k-point for the optics, 15 empty bands) and 4.6 min (29 empty bands) on 4 vCPUs (AMD EPYC).", "Together these used 25 vCPU-minutes."]}}